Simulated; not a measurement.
{"formula": "Ge3Se4", "space_group": "C2/m", "property": "surface energy and work function", "of": {"face": "(0 0 1)", "terminations": ["half a plane of Se, with Ge at 0.20 Å beneath it as cut", "half a plane of Se, with Ge at 1.47 Å beneath it as cut"]}, "method": {"name": "r²SCAN on a slab", "program": "dft", "known_error": "In our r²SCAN tests, work functions were 0.2 eV too low on average and up to 0.7 (37 faces of 16 crystals), and five elements' mean surface energies within 21% of measurement; compounds' are untested."}, "notes": ["The surface stress is rough: in our test on one face of a metal, it went from 0.8 to 1.9 N/m with the mesh and the thickness.", "The cut leaves half of one plane on each side, and a face that ends in a whole plane can have very different values.", "The cut breaks 20.2 Ge–Se (2.69 to 2.84 Å) bonds per nm², for the two new faces together.", "The slab's two sides differ, so its energy and stress are their means, and any pair of numbers is in the order of the terminations.", "The slab is bare and stoichiometric. A learned potential (PET-OMat) chose its cut and starting positions, from which r²SCAN relaxed it, with its middle held. A reconstruction may have been missed, and no other thickness was tried."], "caution": "Some of these results are doubtful; see the notes after them.", "structure": {"cell": {"a": 14.49, "b": 3.759, "c": 6.601, "beta": 116.31}, "sites": [["Ge", "2a", 0, 0, 0], ["Ge", "4i", 0.261, 0, 0.2813], ["Se", "4i", 0.126, 0, 0.4556], ["Se", "4i", 0.3742, 0, 0.0332]], "relaxed_in": "r²SCAN", "starting_structure": "a calculated one from the Alexandria database", "slab": {"atoms": 42, "thickness_A": 17.8, "surface_cell": {"a": 3.76, "b": 14.49, "gamma": 90.0}}}, "values": {"mean_surface_energy_J_per_m2": 0.2, "work_function_eV": [5.19, 5.51], "mean_tensile_surface_stress_averaged_over_directions_N_per_m": 0.3, "outer_atoms_move_out_from_slab_middle_A": [{"Se": -0.14}, {"Se": 0.56}]}, "ground_state": {"method": "r²SCAN", "program": "dft", "energy_above_hull_meV_per_atom": 133, "magnetic_order": "none"}, "notes_on_the_results": {"notes": ["Relaxing moves Se atoms by up to 2.3 Å, so the values are of a face that has rearranged, and may no longer end as it was cut.", "The atoms of so soft a crystal can stay where the learned potential left them, with forces under the limit, so the outer atoms' moves are unsure.", "Another cut of this face gives 0.17 J/m², as the mean of its two sides."]}, "run_times": {"this_property": ["The learned potential PET-OMat, first guess at the structure, which DFT may not use (7 atoms): 10 s on 4 vCPUs (AMD EPYC).", "The learned potential PET-OMat, screening and relaxations of candidate slabs, 3 runs (at most 112 atoms): from 59 s (1 face) to 3.6 min (15 faces) on 16 vCPUs (AMD EPYC), summing to 6.3 min.", "r²SCAN relaxation in a fixed cell, 2 runs (cell with vacuum): 2.8 min (14 atoms, 60 k-points, 5 steps) and 3.5 min (21 atoms, 50 k-points, 7 steps) on 4 vCPUs (Intel Xeon 6975P-C).", "r²SCAN relaxation in a fixed cell, 3 runs (cell with vacuum): from 48 s (28 atoms, 30 k-points, 8 steps) to 2.6 min (42 atoms, 30 k-points, 7 steps) on 16 vCPUs (AMD EPYC), summing to 4.5 min.", "r²SCAN single point, 4 runs: from 1.9 min (7 atoms, 1,350 k-points) to 3.3 min (7 atoms, 1,440 k-points) on 4 vCPUs (Intel Xeon), summing to 10 min.", "r²SCAN single point, 6 runs: from 29 s (7 atoms, 1,320 k-points) to 68 s (14 atoms, 750 k-points) on 16 vCPUs (AMD EPYC), summing to 5.0 min.", "Together these used 5.3 vCPU-hours.", "These runs were for 5 cuts of its faces together."]}}